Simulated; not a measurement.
{"material": "amorphous Hf₆₈Al₃₂ oxide", "family": "amorphous high-κ oxides", "design": {"base": "Hf", "second": "Al", "second_percent": 32, "third": null, "third_percent": 0, "fourth": null, "fourth_percent": 0, "nitrogen": 0}, "nominal_atomic_percent": {"Al": 11.27, "Hf": 23.94, "O": 64.79}, "method": "One cell of this glass, which learned potentials quenched from the melt and DFT then relaxed. One cell's values scatter about the glass's. Springs kept the hot anions from pairing. So fast a quench leaves more disorder than a real glass has, and the composition may really crystallise or unmix. VASP then calculated the cells in r²SCAN+rVV10 at one k-point, without spin. A cell counts as relaxed if no force is over 0.15 eV/Å. A learned potential proposes how the ions follow a strain or a field, and directions in which it slides are pinned. That can leave one cell's modulus a fifth too high. The moduli are Voigt's averages, an upper bound. Neighbours are counted within 1.32 times the cation's usual distance to its three nearest anions, and their means are over the cations. The mean bond length averages each kind of bond's median. The formation energy is from the elements' crystals and molecules, whose runs had their own cutoff and k-meshes, with no correction. The electrons' responses are plain r²SCAN's. The spectrum is of independent electrons on a finer mesh, with the empty bands raised by HSE06's shift. Tauc's line is fitted where α is 30,000 to 200,000 per cm, and no gap is given where it ends well below the cells' lowest transitions. The index is at 633 nm, from ε∞ in a finite field, with that spectrum's dispersion.", "check_against_measurements": {"summary": "Against measurements on dense films and bulk glasses of oxides and oxynitrides, this method's mean error, and its root-mean-square error in a change, were: density 1% low and 5% (45 cases); Young's modulus 18% low and 21% (29 cases); index 1% high and 3% (34 cases); dielectric constant κ 3% low and 37% (76 cases); Tauc gap 13% low and 23% (31 cases, and 1 with no value). Over amorphous materials of all sorts, they were 1% high and 2% for 50 bond lengths, and 1% high and 13% for 53 coordination numbers. No formation energy or thermal conductivity was compared.", "properties": {"density": {"bar": "met", "least_change_taken_as_resolved": "12%"}, "Young's modulus": {"bar": "missed, with an error in a change of 21% (23% among films), against a bar of 11% and 64% for predicting no change", "least_change_taken_as_resolved": "26%"}, "refractive index": {"bar": "missed, with an error in a change of 4.1% among films, against a bar of 3.5% and 19% for predicting no change", "least_change_taken_as_resolved": "7%"}, "dielectric constant κ": {"bar": "missed, with an error in a change of 37% (45% among films), against a bar of 15% and 90% for predicting no change", "least_change_taken_as_resolved": "57%"}, "Tauc gap": {"bar": "missed, with an error in a change of 23%, against a bar of 9% and 39% for predicting no change", "least_change_taken_as_resolved": "26%"}, "mean bond length": {"bar": "missed, with an error in a change of 2.7% among films, against a bar of 2% and 22% for predicting no change", "least_change_taken_as_resolved": "4%"}, "mean coordination number": {"bar": "missed, with an error in a change of 13% (15% among films), against a bar of 10% and 69% for predicting no change", "least_change_taken_as_resolved": "17%"}}}, "atoms_in_the_cell": {"Al": 12, "Hf": 24, "O": 66}, "density_g_per_cm3": 7.812, "youngs_modulus_gpa": 147.539, "mean_coordination": 5.861, "mean_bond_length_angstrom": 2.028, "formation_energy_ev_per_atom": -3.574, "bulk_modulus_gpa": 125.593, "shear_modulus_gpa": 56.563, "failures": [], "structure_from_the_learned_potential": {"cubic_cell_side_angstrom": 10.655, "positions_angstrom": {"Al": [[5.842, 3.162, 7.388], [1.56, 7.933, 3.412], [7.612, 6.164, 7.538], [9.667, 3.842, 1.919], [9.485, 5.46, 9.98], [6.908, 3.314, 10.118], [8.937, 1.826, 5.336], [6.82, 8.664, 0.799], [7.492, 4.21, 3.719], [7.125, 7.454, 4.603], [4.994, 5.733, 7.679], [9.671, 8.289, 9.923]], "Hf": [[9.883, 7.741, 6.897], [4.547, 2.162, 4.429], [2.326, 7.162, 6.297], [4.54, 5.937, 0.455], [4.641, 6.02, 4.168], [1.737, 6.354, 9.467], [2.34, 9.62, 0.58], [10.027, 4.899, 5.194], [2.561, 3.712, 6.724], [2.035, 4.773, 3.273], [4.882, 8.612, 8.515], [4.738, 9.631, 2.848], [9.017, 9.783, 3.87], [10.217, 0.628, 0.457], [2.568, 1.013, 8.54], [6.454, 0.066, 6.082], [1.005, 1.704, 3.141], [7.022, 1.418, 2.43], [2.749, 10.37, 5.761], [9.575, 6.975, 2.155], [9.946, 0.168, 7.46], [1.941, 3.093, 0.039], [10.084, 3.215, 8.357], [5.305, 0.701, 9.982]], "O": [[2.124, 5.49, 7.566], [2.346, 3.099, 2.045], [4.231, 6.252, 6.159], [0.208, 9.476, 10.55], [6.187, 9.443, 9.975], [1.31, 4.287, 5.237], [7.294, 9.131, 5.269], [0.16, 3.689, 3.279], [5.564, 7.493, 1.086], [2.825, 8.837, 2.481], [6.627, 1.792, 0.467], [4.319, 4.03, 7.614], [8.899, 0.341, 1.952], [0.389, 4.545, 9.684], [4.189, 10.4, 0.963], [3.518, 8.751, 6.947], [1.107, 0.255, 1.871], [6.273, 2.285, 8.802], [5.903, 4.654, 10.618], [3.464, 10.016, 9.332], [8.275, 6.759, 6.002], [9.691, 1.275, 9.187], [1.002, 7.66, 7.92], [5.504, 10.481, 7.821], [8.19, 7.944, 3.274], [2.618, 6.613, 4.28], [2.538, 1.211, 4.267], [5.838, 2.114, 5.99], [1.509, 1.02, 10.25], [3.254, 1.68, 6.687], [3.75, 2.077, 9.891], [4.655, 10.471, 4.949], [3.657, 3.982, 4.676], [5.05, 1.025, 2.867], [5.359, 7.884, 3.953], [10.628, 6.882, 10.427], [8.463, 3.488, 5.05], [8.485, 8.107, 0.596], [9.0, 5.45, 3.475], [9.687, 4.751, 7.161], [8.504, 3.902, 9.557], [10.642, 2.643, 0.956], [8.159, 3.144, 2.347], [8.815, 6.648, 8.74], [9.312, 9.145, 8.402], [1.557, 2.853, 8.361], [0.306, 6.737, 5.523], [4.159, 6.619, 9.037], [0.888, 6.317, 2.566], [3.875, 5.446, 2.357], [6.606, 9.862, 2.099], [10.575, 8.638, 3.009], [10.186, 0.969, 4.291], [9.842, 9.418, 5.812], [7.677, 0.827, 4.313], [2.589, 7.716, 0.022], [1.825, 8.858, 4.974], [2.789, 4.894, 10.528], [10.247, 2.137, 6.633], [6.603, 5.677, 4.304], [6.053, 3.141, 3.497], [9.19, 5.271, 1.031], [1.331, 10.607, 7.295], [8.189, 0.848, 6.734], [6.192, 7.252, 7.748], [6.593, 4.771, 7.462]]}}, "structure_relaxed_by_dft": {"cubic_cell_side_angstrom": 10.638, "positions_angstrom": {"Al": [[5.825, 3.149, 7.363], [1.553, 7.917, 3.414], [7.629, 6.12, 7.525], [9.659, 3.836, 1.916], [9.467, 5.454, 9.967], [6.88, 3.322, 10.1], [8.916, 1.825, 5.321], [6.812, 8.661, 0.81], [7.481, 4.209, 3.713], [7.106, 7.448, 4.597], [4.996, 5.721, 7.671], [9.654, 8.267, 9.9]], "Hf": [[9.865, 7.736, 6.882], [4.524, 2.162, 4.403], [2.33, 7.149, 6.292], [4.502, 5.958, 0.46], [4.634, 6.001, 4.163], [1.725, 6.333, 9.455], [2.346, 9.594, 0.581], [10.006, 4.892, 5.187], [2.552, 3.697, 6.722], [2.037, 4.762, 3.269], [4.88, 8.589, 8.512], [4.734, 9.611, 2.839], [8.985, 9.766, 3.849], [10.21, 0.619, 0.445], [2.558, 0.992, 8.522], [6.434, 0.075, 6.063], [0.997, 1.694, 3.126], [7.003, 1.426, 2.427], [2.745, 10.344, 5.746], [9.565, 6.967, 2.143], [9.925, 0.171, 7.43], [1.971, 3.068, 0.051], [10.063, 3.212, 8.344], [5.312, 0.7, 9.952]], "O": [[2.108, 5.469, 7.561], [2.365, 3.078, 2.054], [4.222, 6.236, 6.158], [0.218, 9.446, 10.528], [6.186, 9.426, 9.962], [1.307, 4.295, 5.24], [7.281, 9.12, 5.256], [0.17, 3.687, 3.273], [5.533, 7.513, 1.109], [2.817, 8.834, 2.489], [6.614, 1.804, 0.462], [4.309, 4.022, 7.605], [8.894, 0.348, 1.947], [0.382, 4.548, 9.654], [4.196, 10.369, 0.957], [3.531, 8.744, 6.926], [1.107, 0.243, 1.862], [6.268, 2.283, 8.778], [5.878, 4.676, 10.58], [3.453, 9.978, 9.318], [8.262, 6.76, 5.989], [9.684, 1.281, 9.168], [1.008, 7.653, 7.912], [5.505, 10.464, 7.816], [8.174, 7.92, 3.264], [2.619, 6.607, 4.275], [2.526, 1.204, 4.258], [5.814, 2.111, 5.964], [1.514, 1.003, 10.237], [3.259, 1.669, 6.68], [3.748, 2.066, 9.868], [4.651, 10.458, 4.929], [3.648, 3.989, 4.663], [5.032, 1.029, 2.848], [5.347, 7.872, 3.955], [10.615, 6.873, 10.435], [8.442, 3.485, 5.044], [8.469, 8.094, 0.593], [8.987, 5.435, 3.465], [9.612, 4.756, 7.152], [8.482, 3.903, 9.549], [0.003, 2.635, 0.96], [8.157, 3.134, 2.351], [8.818, 6.653, 8.734], [9.308, 9.141, 8.388], [1.552, 2.837, 8.356], [0.306, 6.724, 5.517], [4.131, 6.611, 9.01], [0.892, 6.313, 2.569], [3.866, 5.441, 2.351], [6.62, 9.857, 2.114], [10.557, 8.628, 3.01], [10.162, 0.973, 4.278], [9.817, 9.415, 5.799], [7.656, 0.831, 4.307], [2.617, 7.668, 0.056], [1.809, 8.836, 4.975], [2.776, 4.883, 10.524], [10.242, 2.147, 6.613], [6.596, 5.672, 4.304], [6.038, 3.149, 3.482], [9.174, 5.257, 1.031], [1.326, 10.586, 7.274], [8.17, 0.866, 6.724], [6.2, 7.22, 7.754], [6.585, 4.748, 7.433]]}}, "run_times": ["melt and quench on the learned potential PET-MAD-S 1.6 (with VASP's single points, to correct its pressure), 6 runs (97 to 102 atoms): 4,444 to 12,273 s each on 4 vCPUs (AMD EPYC).", "r²SCAN+rVV10 relaxation in VASP, 6 runs (97 to 102 atoms): 190 to 463 s each on 16 vCPUs (AMD EPYC, Intel Xeon).", "r²SCAN response to a field in VASP, 4 runs (97 to 102 atoms): 680 to 1,281 s each on 16 vCPUs (AMD EPYC, Intel Xeon).", "r²SCAN+rVV10 force constants in VASP, 4 runs (97 to 102 atoms): 431 to 697 s each on 16 vCPUs (AMD EPYC).", "r²SCAN+rVV10 elastic constants in VASP, 6 runs (97 to 102 atoms): 684 to 2,254 s each on 16 vCPUs (AMD EPYC, Intel Xeon).", "HSE06 levels in VASP, 4 runs (97 to 102 atoms): 138 to 263 s each on 16 vCPUs (AMD EPYC, Intel Xeon).", "r²SCAN optical spectrum in VASP, 4 runs (97 to 102 atoms): 294 to 1,112 s each on 16 vCPUs (AMD EPYC)."]}